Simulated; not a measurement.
{"formula": "Sr4Ag3In", "space_group": "Pmm2", "property": "electric field gradients and quadrupole couplings", "method": {"name": "r²SCAN", "program": "dft", "known_error": "In our tests on 74 crystals, 83 quadrupole couplings of various elements lay typically 10% from the measured ones, and within 25% four times in five, though small ones can be far off."}, "notes": ["The gradients are for atoms at rest. Vzz is the tensor's principal value of largest size. A coupling is the size of eQVzz/h, for the isotope's tabulated quadrupole moment Q (Stone, IAEA, INDC(NDS)-0833, 2021). A site's number counts its element's sites in the structure's order.", "Spin–orbit coupling is left out, which can move the gradients at and beside In. In our tests it moved some heavy elements' by next to nothing, and Bi's in Bi₂Se₃ by over half."], "caution": "Some of these results are doubtful; see the notes after them.", "values": {"sites": {"Sr1": {"Vzz_1e21_V_per_m2": 2.78, "asymmetry": 0.15, "isotope": "87Sr", "quadrupole_coupling_size_MHz": 20.5, "highest_NQR_line_MHz": 3.41}, "Sr2": {"Vzz_1e21_V_per_m2": 0.39, "asymmetry": 0.82, "isotope": "87Sr", "quadrupole_coupling_size_MHz": 2.85, "highest_NQR_line_MHz": 0.448}, "Sr3": {"Vzz_1e21_V_per_m2": -1.07, "asymmetry": 0.04, "isotope": "87Sr", "quadrupole_coupling_size_MHz": 7.86, "highest_NQR_line_MHz": 1.31}, "Sr4": {"Vzz_1e21_V_per_m2": -0.87, "asymmetry": 0.51, "isotope": "87Sr", "quadrupole_coupling_size_MHz": 6.41, "highest_NQR_line_MHz": 1.05}, "Ag1": {"Vzz_1e21_V_per_m2": -5.52, "asymmetry": 0.93}, "Ag2": {"Vzz_1e21_V_per_m2": -5.0, "asymmetry": 0.99}, "Ag3": {"Vzz_1e21_V_per_m2": 9.69, "asymmetry": 0.89}, "In": {"Vzz_1e21_V_per_m2": 9.02, "asymmetry": 0.24, "Vzz_axis": "along a", "isotope": "115In", "quadrupole_coupling_size_MHz": 168, "highest_NQR_line_MHz": 27.9}}}, "structure": {"cell": {"a": 4.445, "b": 4.897, "c": 12.04}, "sites": [["Sr", "1a", 0, 0, 0], ["Sr", "1b", 0, 0.5, 0.2896], ["Sr", "1c", 0.5, 0, 0.5036], ["Sr", "1d", 0.5, 0.5, 0.7796], ["Ag", "1a", 0, 0, 0.707], ["Ag", "1b", 0, 0.5, 0.5759], ["Ag", "1c", 0.5, 0, 0.2102], ["In", "1d", 0.5, 0.5, 0.0744]], "relaxed_in": "r²SCAN", "starting_structure": "a calculated one from the Alexandria database"}, "ground_state": {"method": "r²SCAN", "program": "dft", "energy_above_hull_meV_per_atom": 27, "magnetic_order": "none"}, "notes_on_the_results": {"notes": ["By Löwdin's projections, In's p orbital along the axis of Vzz holds 0.75 electrons, and the two across it 0.90 each on average. These counts move charge from anions to cations, so they compare only between sites with like neighbours, and to about 0.03 electron. In our tests an imbalance of under 0.2 electron followed the gradient poorly.", "At Sr1, Sr2, Sr3, Sr4, Ag1, Ag2 and Ag3, a coarser mesh of k-points may change the gradient by up to a quarter, or by 0.04 × 10²¹ V/m² where it is small.", "Where the asymmetry is near 1, Vzz's sign and axis say little."]}, "run_times": {"this_property": ["r²SCAN single point with electric field gradients, 2 runs (8 atoms): 21 s (704 k-points) and 39 s (1,540 k-points) on 16 vCPUs (AMD EPYC).", "r²SCAN single point (8 atoms, 336 k-points): 57 s on 4 vCPUs (AMD EPYC).", "Together these used 20 vCPU-minutes."]}}